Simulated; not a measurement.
{"formula": "Ca2ScTaN4", "space_group": "P2/m", "property": "effective masses", "method": {"name": "r²SCAN without spin–orbit coupling or phonons, as the bare bands' conductivity masses, averaged over each edge's carriers at 300 K", "program": "The DFT code and BoltzTraP2 26.3.1"}, "notes": ["A carrier's mass is the harmonic mean over directions.", "The distance to the next band is the least at one k-point, among the states within 0.1 eV of the edge."], "caution": "Some of these results are doubtful; see the notes after them.", "structure": {"cell": {"a": 5.597, "b": 3.223, "c": 5.823, "beta": 108.54}, "sites": [["Ca", "1a", 0, 0, 0], ["Ca", "1e", 0.5, 0.5, 0], ["Sc", "1f", 0, 0.5, 0.5], ["Ta", "1g", 0.5, 0, 0.5], ["N", "2m", 0.2542, 0, 0.7099], ["N", "2n", 0.2752, 0.5, 0.2894]], "relaxed_in": "r²SCAN", "starting_structure": "a calculated one from the Alexandria database"}, "values": {"electron_mass_mₑ": 0.3, "electron_masses_by_direction_mₑ": {"along b": 0.19, "along [101]": 0.25, "at 3° from [10−1]": 1.6}, "electron_density_of_states_mass_mₑ": 0.39, "effective_density_of_conduction_states_at_300_K_per_cm3": 6.1e+18, "conduction_bottom_at": "Γ", "distance_to_the_next_conduction_band_eV": 2.32, "hole_mass_mₑ": 0.48, "hole_masses_by_direction_mₑ": {"along b": 0.29, "at 6° from the normal to the bc plane": 0.54, "at 6° from c": 0.95}, "hole_density_of_states_mass_mₑ": 0.5, "effective_density_of_valence_states_at_300_K_per_cm3": 9e+18, "valence_top_at": "Γ", "distance_to_the_next_valence_band_eV": 0.08}, "ground_state": {"method": "r²SCAN", "program": "dft", "energy_above_hull_meV_per_atom": 24, "magnetic_order": "none"}, "notes_on_the_results": {"notes": ["The gap of these bands, 0.27 eV, is well under HSE06's with spin–orbit coupling, 0.83, so a light band's mass is probably too light.", "The remaining notes are on the crystal's structure and ground state.", "In r²SCAN, a gap as narrow as this crystal's is often half the real one, or less."], "on_the_method": {"known_error": "These bands' gap is far from HSE06's, which our tests don't cover, and a light band's mass can then be off by a factor of two or more."}}, "run_times": {"this_property": ["r²SCAN single point with band energies, 2 runs (8 atoms, 240 k-points): 16 s (bands at 196 k-points) and 23 s (bands at 144 k-points) on 4 vCPUs (AMD EPYC).", "r²SCAN single point with band energies, 3 runs (8 atoms, 240 k-points): from 7 s (bands at 320 k-points) to 8 s (bands at 261 k-points) on 16 vCPUs (AMD EPYC), summing to 22 s.", "BoltzTraP2, band interpolation and Boltzmann transport (8 atoms, 5 bands, 573 irreducible k-points): 10 s on 4 vCPUs (AMD EPYC).", "Together these used 9.1 vCPU-minutes."]}}